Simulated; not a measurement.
{"formula": "Li4V2(HPO4)3(PO4)", "space_group": "P1", "property": "Bader charges", "method": {"name": "r²SCAN+U (U = 1 eV on V), with Bader's analysis of the density", "program": "our DFT code", "known_error": "In our tests on over 100 crystals, our DFT code's and VASP's mean charges of an element differed by 0.01 e in the median, and by about 0.3 e at most, in perchlorates, where our DFT code's match a calculation with all the electrons."}, "notes": ["Sites are numbered by element in the order of the structure's list, and are given only where an element's atoms differ by 0.05 e or more.", "A Bader charge is not an oxidation state: in a salt it's usually smaller, and in an alloy it also counts how the atoms share the space.", "Our own script averages the atoms' charges, and gives any maximum of the density on a bond between two like atoms of a non-metal or metalloid to those atoms.", "Electrons between the atoms, as in an electride, count as an atom's unless the density has a maximum there.", "The remaining notes are on the crystal's structure and ground state.", "r²SCAN+U can choose the wrong magnetic order, or give one to a crystal that really has none."], "caution": "The crystal's structure or ground state is in some doubt; see the notes after the results.", "values": {"mean_charges_e": {"Li": 0.91, "V": 1.86, "H": 0.65, "P": 3.88, "O": -1.55}, "charges_of_unlike_sites_e": {"V1": 1.76, "V2": 1.95, "H1": 0.64, "H2": 0.62, "H3": 0.69, "O1": -1.58, "O2": -1.58, "O3": -1.56, "O4": -1.57, "O5": -1.43, "O6": -1.53, "O7": -1.56, "O8": -1.58, "O9": -1.56, "O10": -1.56, "O11": -1.58, "O12": -1.55, "O13": -1.45, "O14": -1.58, "O15": -1.57, "O16": -1.57}, "mean_basin_volumes_Å3": {"Li": 3.1, "V": 9.1, "H": 1.8, "P": 2.8, "O": 15.4}}, "structure": {"cell": {"a": 4.878, "b": 7.56, "c": 8.187, "alpha": 90.83, "beta": 91.06, "gamma": 103.16}, "sites": [["Li", "1a", 0, 0, 0], ["Li", "1a", 0.215, 0.3095, 0.7447], ["Li", "1a", 0.498, 0.4662, 0.2203], ["Li", "1a", 0.7403, 0.8342, 0.5241], ["V", "1a", 0.1117, 0.1522, 0.371], ["V", "1a", 0.6183, 0.6503, 0.8734], ["H", "1a", 0.0677, 0.6398, 0.4587], ["H", "1a", 0.1607, 0.6488, 0.227], ["H", "1a", 0.578, 0.1359, 0.8584], ["P", "1a", 0.2446, 0.9122, 0.7194], ["P", "1a", 0.49, 0.8957, 0.2055], ["P", "1a", 0.7332, 0.4092, 0.5364], ["P", "1a", 0.989, 0.3856, 0.021], ["O", "1a", 0.0984, 0.3448, 0.1901], ["O", "1a", 0.1334, 0.9612, 0.5554], ["O", "1a", 0.2354, 0.4931, 0.922], ["O", "1a", 0.2605, 1.0003, 0.1858], ["O", "1a", 0.3429, 0.6984, 0.2797], ["O", "1a", 0.3728, 0.0974, 0.8135], ["O", "1a", 0.468, 0.8008, 0.6971], ["O", "1a", 0.5093, 0.3224, 0.4111], ["O", "1a", 0.6097, 0.4503, 0.6974], ["O", "1a", 0.6146, 0.8541, 0.0448], ["O", "1a", 0.7123, 0.9742, 0.3342], ["O", "1a", 0.7744, 0.5064, 0.0477], ["O", "1a", 0.8635, 0.6064, 0.4593], ["O", "1a", 0.8653, 0.2093, 0.9255], ["O", "1a", 0.9701, 0.3102, 0.5539], ["O", "1a", 1.0048, 0.8149, 0.8254]], "relaxed_in": "r²SCAN+U (U = 1 eV on V)", "starting_structure": "a calculated one from the Materials Project"}, "ground_state": {"method": "r²SCAN+U", "program": "our DFT code", "energy_above_hull_meV_per_atom": 23, "magnetic_order": "ferromagnetic", "kind_of_order_is_decided_in_this_method": false}, "notes_on_the_results": {"notes": ["The remaining notes are on the crystal's structure and ground state.", "The magnetic order is undecided, since the lowest states are too close to rank with confidence.", "The ground state's Fermi level lies about 0.1 eV above a gap of about 0.4 eV, with 1 electron between them for every 29 atoms, and about 0.1 eV below a gap of about 2.4 eV, with 1 hole between them for every 29 atoms. A functional without exact exchange, or a high symmetry, can spread out a carrier that the real crystal traps.", "The crystal comes out as a metal with its U, which suits insulators: a U favours moments, and an order of charges or orbitals that would open a gap can be missed."]}, "run_times": {"this_property": ["Our DFT code, r²SCAN+U single point with Bader charges (29 atoms, 320 k-points, spin-polarised): 8.5 min on 16 vCPUs (Intel Xeon)."]}}